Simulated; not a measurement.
{"film": "amorphous In–Ga–Zn oxide (In:Ga:Zn = 1:1:4)", "defect": "one H in an oxygen vacancy", "series": "Single H atoms in oxygen vacancies in amorphous In–Ga–Zn oxide (In:Ga:Zn = 1:1:4), from site to site", "method": "Plane-wave PAW DFT in our DFT code, at the one k-point (¼, ¼, ¼) and at the film's own fixed lattice. r²SCAN found the structures, with the middle of a smooth cutoff at 330 eV in the searches and then at 540 eV. HSE06, DD-PBE0 and HISS are single points at those structures, at 510 eV. DD-PBE0 has 1/ε∞ = 0.272 of exact exchange, by the film's calculated ε∞, and HISS is a double range-separated hybrid. An even number of electrons was relaxed without spin, and then tested for a lower magnetic state in r²SCAN, but in the hybrids only at saddles with a narrow gap. \"HSE06, relaxed\" is no single point, but has each structure converged again in HSE06. At each charge DFT relaxed starting structures about the site, and for a full shell that stayed there a learned potential proposed more. The lowest form at the site was taken, which needn't be the lowest in the cell. Where hops were searched, it then settled, step by step, into any lower minimum that it reaches with its electrons kept, either over less than 0.2 eV or, if that minimum is no hop away, by a way no higher than its lowest hop. Values are for the settled form unless they say otherwise. Only forms with the H on metal were searched, and a hydroxyl beside trapped electrons may lie lower. Further electrons count as the defect's if a metal within 4.2 Å of the H has a good share of them, so their trap may be a new bond beside it. Some starts at −1 moved metals or an O by 1 to 3 Å to make room for one, and how fast such a form arises is unknown. The learned potential followed up only the first round of those starts, and only where that gave a new or lower form. A formation energy has the Fermi level at the conduction edge, counts O from ½O₂ and H from ½H₂ at rest, and has Kumagai and Oba's correction for a charge's images. A level (q/q′) is the Fermi level at which those charges tie. Levels are counted from the same method's conduction edge in the perfect cell, with its atoms at rest, so a negative one is in the gap and a positive one in the band. That edge is at Γ, from a 2×2×2 mesh. Electrons that spread over more than a quarter of the atoms are the band's, and give no value. Atoms' shares and charges, lengths and harmonic wavenumbers are r²SCAN's. A free energy adds the ideal gas and three modes for each atom that comes or goes, and no other change in the film's vibrations or edges. To see whether the glass itself had relaxed, each full shell's form was undone, with any missing O put back in the best of up to 25 holes. A form one hop away wasn't, and may include such a gain. It's the end of one of the lowest few hops, and others may end lower. In, Ga and Zn count as bonded to O within 2.65, 2.35 and 2.5 Å, and to H within 2.45, 2.2 and 2.25. A bond to O is broken or made if it passes that by 0.15 Å on both sides. Coordinates are in Å from the O, the vacant site, the H or the middle of two H.", "film's_making": "The film is modelled by 6 cubic, periodic and stoichiometric cells of 156 atoms, with no surface and no hydrogen of their own. A learned potential cooled each from a melt, at 10 K/ps from 1,900 to 700 K, at no pressure. 2 more of this film's cells were dropped for beginning to crystallise. r²SCAN relaxed the cells to zero pressure, though a cube keeps a shear stress of about 1 GPa, and aged them: it put a vacancy (neutral, and +2) or a proton at each O, or a hydride beside each metal atom, relaxed, undid that and relaxed again, and kept any form that was over 0.04 eV lower with no O–O or metal–metal bond. A wider search can still find lower ones. A sputtered or ALD film isn't made so, and its structure may differ.", "known_errors": "At 34 sites r²SCAN's search was repeated with twice the effort and another seed. Of their 60 forms, 49 kept their energy within 0.05 eV. Seven came out lower, by up to 0.4 eV (about 30% of r²SCAN's gap), and four higher, by up to 0.75. Forms in five compositions were relaxed again in cells eight times as large, in r²SCAN at the lower cutoff and with no new search. Some bare vacancies then gave their electrons to the band, and fell by 0.4 to 1.5 eV (30% of r²SCAN's gap or more), so the small cell can hold forms that a film wouldn't. They were all three neutral ones whose filled level lay within 0.3 eV of the conduction edge, three of 13 from there to 0.7, and seven of nine at +1 within 0.6, but none of 13 deeper forms. With electrons kept at the defect, 39 levels moved by 0.05 eV (root mean square; 4% of that gap), and 81 formation energies by 0.06, but 20 others, in which more than five atoms move over 0.5 Å, by 0.18 (15%). At the same structures, 16 r²SCAN levels differed in VASP by 0.04 eV, and 40 formation energies by 0.07 (root mean squares; 3 and 5% of the gap). From each method's conduction edge, 29 levels lay on average 0.57 eV higher in r²SCAN than in the RPA with G₀W₀'s edge, and 0.40 higher in HSE06 (19 and 14% of G₀W₀'s gap). DD-PBE0's and HISS's differed from the RPA's by 2 and 5% of it (root mean squares), though their gaps are 17% wider. Those tests were made before starts that rearrange the film were added at −1. With about twice the starts, that form's energy then stayed within 0.05 eV at 11 of 16 sites, fell at two, by up to 0.7 eV (about half of r²SCAN's gap), and rose at three, by up to 0.5. In cells eight times as large, 20 forms with two electrons trapped beside one H were relaxed again too. Five of the nine whose filled level lay over r²SCAN's conduction edge or within 0.3 eV of it gave them to the band, but none of 11 deeper ones. With their electrons kept, their levels moved by 0.05 eV (root mean square; 3% of r²SCAN's gap). ", "lab_check": "We found no measured thermodynamic level or formation energy of this defect in an amorphous film, so those and their trends with composition are unchecked. In crystalline ZnO, r²SCAN makes H on an O site a shallow donor, as is observed. Five of hydrogen's harmonic wavenumbers in crystalline ZnO and In₂O₃ were 5.3% from measured ones in r²SCAN (root mean square, with the stretches' anharmonicity taken out), which just misses our bar of 5%. This defect's two were 8% low and 5% high. HSE06's gap of amorphous InGaZnO₄ is 21% under measured ones, and DD-PBE0's and HISS's are 8 to 9% over.", "cell": {"atoms": "In12 Ga12 Zn48 O84", "side_Å": 12.55, "film's_density_g/cm³": 5.7}, "site": "cell 5, site 107 (InGaZn2), an O that was chosen at random, apart from its cell's others", "that_O_in_the_perfect_film": {"its_metals_(and_how_many_O_each_has)": "Ga at 1.84 Å (4 O), Zn at 1.99 Å (4 O), In at 2.18 Å (5 O), Zn at 2.25 Å (5 O)", "Bader_charge_e": -1.3, "electron's_potential_energy_over_the_mean_at_O_eV": -0.24, "atoms_within_3.5_Å_xyz": "O 0.00 0.00 0.00; Ga -0.35 1.80 -0.13; Zn 0.18 -0.40 1.94; In -0.92 -1.31 -1.48; Zn 2.16 -0.56 -0.21; O 0.95 -2.27 -1.07; O 2.13 -0.80 1.76; O -2.18 2.05 -0.10; O 2.61 1.21 -0.91; O 0.00 2.42 -1.86; O -0.59 -2.29 1.97; O 0.45 2.83 1.20; O -2.83 -0.48 -1.24; O -2.76 -0.15 1.75; Ga -3.23 0.58 0.16; O -0.58 -0.43 -3.30; O -0.58 0.76 3.26"}, "cell's_gap_eV": {"r²SCAN": 1.16, "HSE06": 2.33, "DD-PBE0": 3.24, "HISS": 3.21, "HSE06, relaxed": 2.36}, "calculated_static_permittivity_in_the_correction": 12.2, "charges": [{"charge": "+1", "starting_structures": "29", "hydrogen_is": "H on metal", "hydrogen": [{"nearest_O_Å": 2.802, "its_metals": "Ga at 1.64 Å (3 O), Zn at 1.83 Å (3 O)", "Bader_charge_e": -0.46}], "from_the_chosen_site_Å": 0.34, "film's_change": {"furthest_move": "Zn by 0.41 Å"}, "atoms_within_3.5_Å_xyz": "H 0.00 0.00 0.00; Ga -0.30 1.58 -0.29; Zn 0.26 -0.56 1.72; Zn 2.61 -0.83 -0.38; O -2.12 1.79 -0.35; O 2.16 -1.00 1.49; In -0.94 -1.84 -1.94; O 0.95 -2.40 -1.25; O 0.48 2.67 0.98; O 0.06 2.13 -2.04; O -0.53 -2.43 1.71; O 2.67 0.95 -1.11; O -0.53 0.58 3.01; O -2.69 -0.36 1.54; O -2.67 -0.91 -1.33; Ga -3.15 0.31 -0.07", "H's_wavenumbers_cm⁻¹": [1618, 910, 664], "formation_energy_eV": {"r²SCAN": 3.43, "HSE06": 3.49, "DD-PBE0": 3.9, "HISS": 4.07, "HSE06, relaxed": 3.51}, "of_which_the_images'_correction_in_r²SCAN_eV": 0.12, "a_lower_form_one_hop_away": {"hop": "from H on metal to a hydroxyl", "barrier_in_r²SCAN_eV": 1.43, "formation_energy_eV": {"r²SCAN": 3.21, "HSE06": 3.29, "DD-PBE0": 3.73, "HISS": 4.14, "HSE06, relaxed": 3.31}}, "to_add_for_a_free_energy_eV": {"for its O, against 0.2 bar of O₂": {"100 °C": -0.39}, "for its H, against 0.05 bar of H₂": {"100 °C": 0.31, "250 °C": 0.43}, "note": "Those two gases can't be in equilibrium together. In H₂, water sets a far lower potential for O, which wasn't calculated."}}, {"charge": "0", "starting_structures": "6, of which 4 gave electrons to the conduction band", "hydrogen_is": "H on metal", "hydrogen": [{"nearest_O_Å": 2.263, "its_metals": "In at 1.78 Å (4 O), In at 2.12 Å (4 O), Zn at 2.19 Å (4 O)", "Bader_charge_e": -0.43}], "trapped_electrons": {"of_the_highest_filled_level": "Ga with 3 O has 28% (and gains 0.55 e), Zn with 3 O has 12% (and gains 0.16 e)", "closest_of_those_metals": "Ga–Zn at 2.87 Å, against 3.07 in the perfect film"}, "from_the_chosen_site_Å": 2.47, "film's_change": {"furthest_move": "Zn by 0.30 Å"}, "trapped_electrons'_Kohn–Sham_level_eV": {"r²SCAN": -0.63, "HSE06": -1.35, "DD-PBE0": -2.2, "HISS": -2.01, "HSE06, relaxed": -1.27}, "formation_energy_eV": {"r²SCAN": 4.84, "HSE06": 4.74, "DD-PBE0": 4.77, "HISS": 5.1, "HSE06, relaxed": 4.73}}, {"charge": "−1", "starting_structures": "65, of which 5 trapped their charge elsewhere in the film, 1 gave electrons to the conduction band and 3 went to another place or bonding", "hydrogen_is": "H on metal", "hydrogen": [{"nearest_O_Å": 2.779, "its_metals": "Ga at 1.61 Å (3 O), Zn at 1.80 Å (3 O)", "Bader_charge_e": -0.47}], "trapped_electrons": {"of_the_highest_filled_level": "In with 4 O has 20% (and gains 0.66 e), In with 4 O has 9% (and gains 0.22 e)", "closest_of_those_metals": "In–In at 2.81 Å, against 3.27 in the perfect film"}, "from_the_chosen_site_Å": 0.45, "film's_change": {"furthest_move": "O by 0.44 Å"}, "atoms_within_3.5_Å_xyz": "H 0.00 0.00 0.00; Ga -0.35 1.54 -0.32; Zn 0.30 -0.60 1.67; Zn 2.48 -0.95 -0.58; O 2.17 -1.04 1.39; O -2.17 1.75 -0.39; O 0.41 2.64 0.96; In -1.07 -1.89 -1.83; O 0.01 2.07 -2.08; O 1.26 -2.27 -1.48; O 2.64 0.92 -1.15; O -0.59 0.50 2.95; O -0.48 -2.46 1.74; O -2.79 -0.46 1.35; Ga -3.25 0.26 -0.25; O -2.87 -0.70 -1.73", "H's_wavenumbers_cm⁻¹": [1725, 922, 634], "trapped_electrons'_Kohn–Sham_level_eV": {"r²SCAN": 0.29, "HSE06": -0.14, "DD-PBE0": -0.9, "HISS": -0.44, "HSE06, relaxed": -0.33}, "formation_energy_eV": {"r²SCAN": 4.31, "HSE06": 3.98, "DD-PBE0": 3.66, "HISS": 4.12, "HSE06, relaxed": 3.94}, "of_which_the_images'_correction_in_r²SCAN_eV": 0.1, "to_add_for_a_free_energy_eV": {"for its O, against 0.2 bar of O₂": {"100 °C": -0.39}, "for its H, against 0.05 bar of H₂": {"100 °C": 0.32}, "note": "Those two gases can't be in equilibrium together. In H₂, water sets a far lower potential for O, which wasn't calculated."}}], "level_(+1/−1)_from_the_conduction_edge_eV": {"r²SCAN": 0.44, "HSE06": 0.25, "DD-PBE0": -0.12, "HISS": 0.03, "HSE06, relaxed": 0.21}, "that_level_with_the_lower_forms_one_hop_away_eV": {"r²SCAN": 0.55, "HSE06": 0.35, "DD-PBE0": -0.03, "HISS": -0.01, "HSE06, relaxed": 0.32}, "stable_charge_at_the_conduction_edge,_before_any_hop": {"r²SCAN": "+1", "HSE06": "+1", "DD-PBE0": "−1", "HISS": "+1", "HSE06, relaxed": "+1"}, "those_methods_agree_on_it": false, "formation_energy_of_this_site's_vacancy_with_no_H,_before_any_settling_elsewhere,_by_charge_eV": {"+2": {"r²SCAN": 4.0, "HSE06": 4.26, "DD-PBE0": 5.08, "HISS": 5.3, "HSE06, relaxed": 4.27}, "0": {"r²SCAN": 4.0, "HSE06": 3.84, "DD-PBE0": 3.91, "HISS": 4.35, "HSE06, relaxed": 3.84}}, "energy_of_filling_it_from_H₂,_for_each_H,_with_electrons_at_the_conduction_edge_eV": {"from charge 0 to +1": {"r²SCAN": -0.57, "HSE06": -0.35, "DD-PBE0": -0.01, "HISS": -0.28, "HSE06, relaxed": -0.33}, "from charge +2 to +1": {"r²SCAN": -0.57, "HSE06": -0.77, "DD-PBE0": -1.17, "HISS": -1.23, "HSE06, relaxed": -0.76}}, "notes": ["At charge 0, the form given is a separate and much higher structure, and not the lowest charge's form with one electron fewer, so no level is taken from it.", "At charge −1, in r²SCAN and HSE06, the highest filled level lies over the conduction edge or within 0.3 eV of it, so in a larger cell the band may take its electrons.", "At charge −1, a start whose charge was trapped further off, and so doesn't count as this defect's, lay 0.2 eV lower in the search.", "In HISS, the other charge is the stable one after that hop."], "note_on_the_runs": "A run of rough relaxations has up to four, with the time of all and the steps of the longest.", "run_times": ["rough r²SCAN relaxations of a search, in our DFT code, 20 runs (156 atoms): 44 to 371 s each on 8 vCPUs (AMD EPYC, Intel Xeon).", "relaxations with a learned potential, and not DFT, 2 runs (156 atoms): 6 to 7 s each on one shared H100.", "rough r²SCAN relaxations of a search, in our DFT code, 15 runs (156 atoms): 91 to 2,266 s each on 4 vCPUs (AMD EPYC, Intel Xeon).", "r²SCAN relaxation and single point, in our DFT code, 3 runs (156 atoms): 222 to 486 s each on 8 vCPUs (AMD EPYC, Intel Xeon).", "single points in HSE06, DD-PBE0, HISS, with the search for lower states, in our DFT code, 3 runs (156 atoms): 47 to 54 s each on one H200.", "HSE06 relaxation and single point, in our DFT code, 3 runs (156 atoms): 18 to 25 s each on one H200.", "r²SCAN force constants by finite differences, in our DFT code, 3 runs (156 atoms): 178 to 258 s each on 8 vCPUs (AMD EPYC).", "single points in HSE06, DD-PBE0, HISS, with the search for lower states, in our DFT code (156 atoms): 173 s on one H100.", "HSE06 relaxation and single point, in our DFT code (156 atoms): 64 s on one H100.", "the molecule O₂ in each method, in our DFT code (2 atoms): 50 s on one H200.", "the molecule H₂ in each method, in our DFT code (2 atoms): 51 s on one H200.", "r²SCAN relaxation and single point, in our DFT code (156 atoms): 14 s on one H200.", "single points in r²SCAN, HSE06, DD-PBE0, HISS, with the search for lower states, in our DFT code (156 atoms): 105 s on one H200.", "single points in HSE06, with the search for lower states, in our DFT code (156 atoms): 33 s on one H200."]}